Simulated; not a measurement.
{"formula": "Fr2CmO3", "space_group": "Cmc2_1", "property": "relaxed structure and formation energy", "method": {"name": "r²SCAN", "program": "dft", "known_error": "On compounds of Pa to Cm in our tests, with or without rVV10, it missed over 50 measured formation enthalpies by 0.07 to 0.08 eV per atom and 147 volumes by 2.2% on average."}, "notes": ["DFT took every step of the relaxation. No distortion of lower symmetry was looked for, except any that an order of spins or orbitals brings, so the crystal may be unstable against one.", "The values with spin–orbit coupling rest on a further run, with no atom moved and the spins started along c. All the others leave it out. With Pa to Cm we haven't tested the coupling's effect on the formation energy against measurement, and it can differ much between functionals and between programs.", "The hull is built from a list of measured and predicted phases of these elements, in the same method. Most of those were relaxed by a learned potential and then loosely by DFT, which in a few left the potential's cell as it was.", "The density takes Cm's mass number as 247.", "The states at the Fermi level are averaged over about 0.1 eV.", "A label such as O1 counts that element's sites, in the structure's order.", "Nearly all the compounds of Cm and Fr from which the hull is built are copies of like elements' compounds, so a missing competing phase is likelier than usual.", "Francium and curium have no stable isotopes, so this crystal is radioactive.", "Without a U, r²SCAN can turn an insulating oxide or halide with moments into a metal.", "r²SCAN can choose the wrong magnetic order in a metal."], "caution": "Some of these results are doubtful; see the notes after them.", "structure": {"cell": {"a": 11.823, "b": 7.716, "c": 6.559}, "sites": [["Fr", "8b", 0.163, 0.1377, 0], ["Cm", "4a", 0, 0.4232, 0.4604], ["O", "4a", 0, 0.1585, 0.4108], ["O", "8b", 0.117, 0.4848, 0.7191]], "relaxed_in": "r²SCAN", "before_relaxation": {"source": "a guess, made by putting other elements into another crystal's structure, with its cell estimated from like compounds, by learned potentials and a fit to DFT's volumes", "space_group": "Cmc2_1", "cell": {"a": 11.603, "b": 7.679, "c": 6.535}, "sites": [["Fr", "8b", 0.164, 0.1397, 0], ["Cm", "4a", 0, 0.4208, 0.4592], ["O", "4a", 0, 0.159, 0.4056], ["O", "8b", 0.1204, 0.4865, 0.7191]]}}, "values": {"formation_energy_eV_per_atom": -2.098, "energy_above_hull_meV_per_atom": 0, "band_gap_eV": 0.0, "states_at_fermi_level_per_eV_per_atom": 0.58, "unenhanced_sommerfeld_coefficient_mJ_per_K2_per_mol_of_atoms": 1.37, "density_g_per_cm3": 8.23, "volume_Å3_per_atom": 24.93, "magnetic_order": "ferromagnetic", "kind_of_order_is_decided_in_this_method": false, "net_moment_μB_per_formula_unit": 6.0, "formation_energy_with_spin_orbit_eV_per_atom": -2.138, "band_gap_with_spin_orbit_eV": 0.0, "states_at_fermi_level_with_spin_orbit_per_eV_per_atom": 0.66, "dimensions_of_bonding": 3, "is_polar": true, "nearest_neighbours_Å": {"Cm–O": 2.07, "Fr–O": 3.05}, "neighbours": {"Fr": "6 O at 3.05 to 3.40 Å", "Cm": "5 O (1 at 2.07, 2 at 2.22 and 2 at 2.24 Å) [CmO₅ square pyramid]", "O1": "1 Cm at 2.07 Å and 4 Fr (2 at 3.05 and 2 at 3.32 Å)", "O2": "2 Cm at 2.22 and 2.24 Å (103° apart) and 4 Fr at 3.12 to 3.40 Å"}, "shortest_distances_of_other_pairs_Å": {"Cm–Cm": 3.49, "Fr–Fr": 3.85, "Fr–Cm": 3.91}, "lowest_mixture_of_other_formulas": [{"formula": "Fr4CmO4", "space_group": "C2/m", "share_of_atoms": 0.625, "formation_energy_eV_per_atom": -1.757, "structure_is_by_analogy": true}, {"formula": "Cm7O12", "space_group": "R-3", "share_of_atoms": 0.264, "formation_energy_eV_per_atom": -3.306, "structure_is_by_analogy": true}, {"formula": "Fr2O2", "space_group": "Immm", "share_of_atoms": 0.111, "formation_energy_eV_per_atom": -1.041, "structure_is_by_analogy": true}], "energy_above_that_mixture_meV_per_atom": -12}, "notes_on_the_results": {"notes": ["Through its 5 O, Cm shares edges with 2 Cm. That count leaves out Fr.", "The formation energy is relative to bcc Fr (a calculated form, as the solid has never been made), antiferromagnetic distorted double hcp Cm and O₂ molecules.", "Another structure of this formula, one built by analogy with a form of Rb₂CeO₃, in space group C2/m, lies 62 meV per atom above the crystal.", "The relaxed crystal is itself among the listed phases, one built by analogy with a form of Cs₂CeO₃.", "The magnetic order is undecided, since the lowest states are too close to rank with confidence."]}, "run_times": {"relaxation_and_ground_state": ["r²SCAN single point, 5 runs (12 atoms, spin-polarised): from 96 s (105 k-points, light settings) to 2.8 min (128 k-points, light settings) on 4 vCPUs (Intel Xeon), summing to 10 min.", "r²SCAN single point, 12 runs (spin-polarised): from 38 s (24 atoms, 48 k-points, light settings) to 4.3 min (48 atoms, 24 k-points, light settings) on 16 vCPUs, summing to 19 min.", "r²SCAN relaxation (12 atoms, 144 k-points, spin-polarised, 7 steps): 3.1 min on 16 vCPUs (Intel Xeon).", "r²SCAN single point with band energies, 2 runs (12 atoms, 300 k-points, spin-polarised): 38 s (bands at 10 k-points) and 2.5 min (bands at 136 k-points) on 16 vCPUs.", "r²SCAN single point with density of states (12 atoms, 64 k-points, 512-point k-mesh for the density of states, spin-polarised): 74 s on 16 vCPUs (Intel Xeon).", "r²SCAN+SOC single point with density of states (12 atoms, 64 k-points, 512-point k-mesh for the density of states): 2.5 min on 16 vCPUs (AMD EPYC).", "Together these used 8.3 vCPU-hours."]}}